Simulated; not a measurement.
{"material": "Au(001) on WO₃(−101) (monoclinic tungsten trioxide structure)", "family": "metal films on oxides and halides", "design": {"metal": "Au(001)", "substrate": "WO3(-101)"}, "interface": "Au(001) on WO₃(−101) (monoclinic tungsten trioxide structure)", "metal_structure": "fcc", "model": "A clean film on a clean face, at 0 K. It is strained to a common cell with at least six of its atoms to a layer, and never to a smaller one or a multiple of that, even where the two lattices match, so it usually meets the face at many different sites. The work of adhesion is the work to part them, or twice the metal's surface energy if that is less. The contact angle follows from it by the Young–Dupré equation.", "method": "r²SCAN+rVV10 with PAW at 450 eV, in the DFT code. The learned potential PET-MAD searched for the face's reconstruction and the film's placing, and DFT relaxed the lowest that it found, with the ceramic's lower half held and the film's outer layers rigid. There is no dipole correction. Each material's crystal and surface energy, and an insulator's band edges, were calculated once beforehand, and aren't among this design's timed runs.", "check_against_measurements": {"summary": "The work of adhesion was compared with published wetting, mostly read at second hand (Harding 1970, Ogino 1973, Li 1992, Gladkikh 2015, and others). Nearly all is of liquid drops, whose works were divided by 0.78, the median ratio of the liquids' measured tensions to the calculated surface energies. On 46 pairs, changes were 0.73 J/m² off, against 0.84 for predicting none, but changes of substrate alone were no better than predicting none, and Fe, Co and Ni on silica came out about 1 J/m² too low. So the least change is supported only for a change of metal. A single contact angle, fitted to all pairs, does better, at 0.60. Pairs that reacted in the laboratory were left out, though some are allowed here, such as Ti on MgO. The angle was not scored, and the height and the barrier are unchecked. Three pairs that were found later, on Y₂O₃ and BaTiO₃, were missed by 0.4 to 0.6 J/m², and leave those figures nearly as they are. Only 16 of the listed crystals were compared, so the rest are unchecked, as are films of Sb, Bi and compounds.", "properties": {"work of adhesion": {"bar": "missed, with an error in a change of 0.73 J/m² where at most 0.45 was allowed, and 73% of signs right where 80% were needed", "least_change_taken_as_resolved": "0.8 J/m²"}}, "failed": {"a work of adhesion's change between two substrates": "an error in a change of 0.68 J/m², against a bar of 0.45 and 0.60 for predicting no change"}}, "warnings": ["A barrier below about 1 eV may be no barrier at all, since r²SCAN's Fermi level stops near its own conduction edge, which lies up to 0.8 eV below HSE06's.", "There is no Hubbard U, and no spin unless the metal is a magnet, so electrons that pass to the oxide's cations are poorly described."], "work_of_adhesion_J_per_m2": 0.47, "work_to_part_J_per_m2": 0.47, "work_to_part_before_sides_relax_J_per_m2": 0.7, "work_to_part_by_PET_MAD_J_per_m2": 0.35, "given_back_as_sides_relax_J_per_m2": {"film": 0.03, "ceramic": 0.19}, "contact_angle_degrees": 131, "metal_surface_energy_J_per_m2": 1.39, "ceramic_surface_energy_mean_of_both_faces_J_per_m2": 0.78, "first_layer_above_highest_ceramic_atom_angstrom": 1.84, "first_layer_to_nearest_ceramic_atom": {"Au–W": {"least_angstrom": 3.84, "mean_angstrom": 4.35, "film_atoms": 13, "film_atoms_near_the_least": 7, "near_means_within_angstrom": 0.35}, "Au–O": {"least_angstrom": 2.36, "mean_angstrom": 3.04, "film_atoms": 13, "film_atoms_near_the_least": 7, "near_means_within_angstrom": 0.35}}, "in_the_top_angstrom_of_a_cell_of_the_bare_face": "2 O", "area_angstrom2": 113.3, "film_principal_strains": [0.0308, 0.0055], "angle_as_laid_between_film_shortest_in_plane_bond_and_face_shortest_repeat_degrees": 11.6, "k_mesh": [3, 3, 1], "electron_barrier_with_HSE06_edges_eV": 0.1, "ceramic_HSE06_gap_on_its_mesh_eV": 3.1, "barrier_range_over_the_middle_atoms_eV": 0.41, "barrier_definition": "The bulk's HSE06 conduction edge, lined up on the electrostatic potential at the slab's middle atoms, less the slab's r²SCAN+rVV10 Fermi level. The range is the span of those atoms' line-ups. That span is between single sites of a thin, relaxed slab, and isn't the mean's error. In 173 test designs the innermost atoms alone moved the mean by at most about 0.25 eV.", "bulk_HSE06_and_r2SCAN_edges_seconds_on_16_CPUs": 1172, "crystals": ["WO₃ is indexed in P21/c, with a = 7.277 Å, b = 7.432 Å, c = 10.402 Å, β = 132.9°, as DFT relaxed it. It started from the Crystallography Open Database's entry 2106382, which PET-MAD relaxed first."], "structure_relaxed_by_PET_MAD": {"cell_angstrom": [[-7.619, 7.432, 0.0], [-7.619, -7.432, 0.0], [0.0, 0.0, 35.266]], "elements": ["W", "W", "W", "W", "O", "O", "O", "O", "O", "O", "O", "O", "O", "O", "O", "O", "O", "O", "O", "O", "O", "O", "O", "O", "O", "O", "O", "O", "W", "W", "W", "W", "W", "W", "W", "W", "O", "O", "O", "O", "O", "O", "O", "O", "O", "O", "O", "O", "O", "O", "O", "O", "O", "O", "O", "O", "O", "O", "O", "O", "W", "W", "W", "W", "W", "W", "W", "W", "O", "O", "O", "O", "O", "O", "O", "O", "O", "O", "O", "O", "O", "O", "O", "O", "O", "O", "O", "O", "O", "O", "O", "O", "W", "W", "W", "W", "W", "W", "W", "W", "O", "O", "O", "O", "O", "O", "O", "O", "O", "O", "O", "O", "O", "O", "O", "O", "O", "O", "O", "O", "O", "O", "O", "O", "W", "W", "W", "W", "Au", "Au", "Au", "Au", "Au", "Au", "Au", "Au", "Au", "Au", "Au", "Au", "Au", "Au", "Au", "Au", "Au", "Au", "Au", "Au", "Au", "Au", "Au", "Au", "Au", "Au", "Au", "Au", "Au", "Au", "Au", "Au", "Au", "Au", "Au", "Au", "Au", "Au", "Au", "Au", "Au", "Au", "Au", "Au", "Au", "Au", "Au", "Au", "Au", "Au", "Au", "Au"], "positions_angstrom": [[-10.818, -3.649, 7.18], [-10.818, 3.783, 7.18], [-3.421, 0.087, 7.182], [-11.04, 0.087, 7.182], [-10.7, -1.817, 7.352], [-3.081, -1.817, 7.352], [-11.168, 0.102, 5.5], [-3.549, 0.102, 5.5], [-10.736, 3.643, 5.501], [-10.736, -3.789, 5.501], [-3.531, 1.896, 7.521], [-11.15, 1.896, 7.521], [-4.948, 3.947, 8.006], [-4.948, -3.485, 8.006], [-12.684, -0.242, 8.013], [-5.064, -0.242, 8.013], [-1.636, 0.184, 7.977], [-9.256, 0.184, 7.977], [-9.154, -3.916, 8.002], [-9.154, 3.516, 8.002], [-9.336, -1.934, 9.701], [-9.336, 5.498, 9.701], [-7.039, 3.962, 9.605], [-7.039, -3.47, 9.605], [-7.199, -0.379, 9.626], [-14.818, -0.379, 9.626], [-5.478, 1.789, 9.605], [-13.097, 1.789, 9.605], [-9.236, -0.148, 9.821], [-1.616, -0.148, 9.821], [-5.035, 3.512, 9.832], [-5.035, -3.921, 9.832], [-13.09, -0.205, 9.907], [-5.47, -0.205, 9.907], [-8.735, -3.848, 9.886], [-8.735, 3.585, 9.886], [-12.616, -1.916, 10.19], [-4.997, -1.916, 10.19], [-10.899, -4.053, 10.058], [-10.899, 3.38, 10.058], [-10.971, 0.192, 10.033], [-3.351, 0.192, 10.033], [-8.686, -5.637, 10.076], [-8.686, 1.796, 10.076], [-8.792, -0.272, 11.707], [-1.172, -0.272, 11.707], [-8.776, -3.454, 11.703], [-8.776, 3.978, 11.703], [-5.533, 3.433, 11.713], [-5.533, -3.999, 11.713], [-5.512, 0.277, 11.705], [-13.131, 0.277, 11.705], [-12.62, -1.792, 13.18], [-5.001, -1.792, 13.18], [-3.254, 0.377, 13.228], [-10.873, 0.377, 13.228], [-10.969, -3.924, 13.229], [-10.969, 3.508, 13.229], [-8.666, -5.502, 13.272], [-8.666, 1.931, 13.272], [-5.446, 3.93, 13.497], [-5.446, -3.503, 13.497], [-1.131, 0.16, 13.502], [-8.751, 0.16, 13.502], [-9.283, -3.557, 13.569], [-9.283, 3.876, 13.569], [-4.968, 0.214, 13.574], [-12.588, 0.214, 13.574], [-9.355, -1.788, 13.803], [-9.354, 5.644, 13.804], [-14.683, -0.192, 13.86], [-7.064, -0.191, 13.859], [-7.156, 4.077, 13.86], [-7.157, -3.354, 13.858], [-5.4, 1.923, 13.891], [-13.019, 1.923, 13.89], [-4.852, 4.003, 15.397], [-4.858, -3.431, 15.404], [-12.487, -0.262, 15.406], [-4.87, -0.263, 15.407], [-1.677, 0.264, 15.406], [-9.292, 0.26, 15.412], [-9.254, -3.966, 15.416], [-9.257, 3.461, 15.414], [-9.227, -1.89, 17.105], [-9.232, 5.54, 17.089], [-7.045, 3.883, 16.972], [-7.046, -3.55, 16.985], [-7.123, -0.241, 16.97], [-14.744, -0.242, 16.963], [-5.317, 1.837, 16.965], [-12.935, 1.835, 16.968], [-9.251, -0.075, 17.199], [-1.636, -0.077, 17.192], [-4.934, 3.602, 17.168], [-4.935, -3.831, 17.177], [-12.997, -0.133, 17.21], [-5.376, -0.134, 17.21], [-8.779, -3.819, 17.223], [-8.777, 3.614, 17.219], [-12.65, -1.885, 17.548], [-5.025, -1.883, 17.551], [-10.836, -3.953, 17.549], [-10.836, 3.479, 17.555], [-10.956, 0.172, 17.572], [-3.339, 0.174, 17.568], [-8.74, -5.619, 17.461], [-8.738, 1.816, 17.462], [-8.724, -0.172, 19.159], [-1.11, -0.191, 19.141], [-8.638, -3.524, 19.159], [-8.623, 3.915, 19.151], [-5.482, 3.44, 19.119], [-5.487, -3.998, 19.128], [-5.588, 0.315, 19.116], [-13.21, 0.306, 19.112], [-6.793, 5.631, 19.863], [-6.794, -1.803, 19.78], [-14.856, -0.141, 21.808], [-7.192, -0.199, 21.814], [-6.873, 3.876, 21.816], [-6.896, -3.509, 21.815], [-7.388, -5.519, 20.163], [-7.374, 1.911, 20.179], [-6.99, 3.83, 20.04], [-7.001, -3.589, 20.044], [-14.806, 0.107, 20.045], [-7.172, 0.098, 20.061], [-9.971, 5.057, 23.728], [-5.685, -0.201, 23.593], [-5.128, -3.03, 23.644], [-9.45, 2.201, 23.715], [-8.981, -0.642, 23.641], [-8.42, -3.475, 23.597], [-7.679, -6.259, 23.658], [-12.276, 1.566, 23.722], [-11.757, -1.286, 23.709], [-11.191, -4.139, 23.697], [-2.914, 0.476, 23.702], [-14.661, -1.834, 23.672], [-6.424, 2.585, 23.656], [-1.163, -0.689, 25.678], [-4.746, 1.59, 25.678], [-4.155, -1.251, 25.684], [-8.189, 3.87, 25.656], [-7.624, 0.981, 25.626], [-7.056, -1.835, 25.577], [-6.486, -4.651, 25.628], [-11.161, 3.32, 25.727], [-10.563, 0.44, 25.724], [-9.958, -2.419, 25.682], [-9.367, -5.26, 25.683], [-13.533, -0.107, 25.66], [-12.939, -2.981, 25.676], [-9.986, 5.027, 27.716], [-5.884, -0.118, 27.716], [-5.298, -2.977, 27.716], [-9.4, 2.169, 27.716], [-8.814, -0.69, 27.716], [-8.228, -3.548, 27.716], [-7.642, -6.407, 27.716], [-12.331, 1.597, 27.716], [-11.745, -1.262, 27.716], [-11.159, -4.12, 27.716], [-2.953, 0.454, 27.716], [-14.675, -1.833, 27.716], [-6.47, 2.741, 27.716], [-1.195, -0.69, 29.766], [-4.712, 1.597, 29.766], [-4.125, -1.261, 29.766], [-8.228, 3.884, 29.766], [-7.642, 1.026, 29.766], [-7.056, -1.833, 29.766], [-6.47, -4.692, 29.766], [-11.159, 3.312, 29.766], [-10.573, 0.454, 29.766], [-9.986, -2.405, 29.766], [-9.4, -5.264, 29.766], [-13.503, -0.118, 29.766], [-12.917, -2.977, 29.766]]}, "structure_relaxed_by_DFT": {"cell_angstrom": [[-7.619, 7.432, 0.0], [-7.619, -7.432, 0.0], [0.0, 0.0, 35.266]], "elements": ["W", "W", "W", "W", "O", "O", "O", "O", "O", "O", "O", "O", "O", "O", "O", "O", "O", "O", "O", "O", "O", "O", "O", "O", "O", "O", "O", "O", "W", "W", "W", "W", "W", "W", "W", "W", "O", "O", "O", "O", "O", "O", "O", "O", "O", "O", "O", "O", "O", "O", "O", "O", "O", "O", "O", "O", "O", "O", "O", "O", "W", "W", "W", "W", "W", "W", "W", "W", "O", "O", "O", "O", "O", "O", "O", "O", "O", "O", "O", "O", "O", "O", "O", "O", "O", "O", "O", "O", "O", "O", "O", "O", "W", "W", "W", "W", "W", "W", "W", "W", "O", "O", "O", "O", "O", "O", "O", "O", "O", "O", "O", "O", "O", "O", "O", "O", "O", "O", "O", "O", "O", "O", "O", "O", "W", "W", "W", "W", "Au", "Au", "Au", "Au", "Au", "Au", "Au", "Au", "Au", "Au", "Au", "Au", "Au", "Au", "Au", "Au", "Au", "Au", "Au", "Au", "Au", "Au", "Au", "Au", "Au", "Au", "Au", "Au", "Au", "Au", "Au", "Au", "Au", "Au", "Au", "Au", "Au", "Au", "Au", "Au", "Au", "Au", "Au", "Au", "Au", "Au", "Au", "Au", "Au", "Au", "Au", "Au"], "positions_angstrom": [[-10.818, -3.649, 7.18], [-10.818, 3.783, 7.18], [-3.421, 0.087, 7.182], [-11.04, 0.087, 7.182], [-10.7, -1.817, 7.352], [-3.081, -1.817, 7.352], [-11.168, 0.102, 5.5], [-3.549, 0.102, 5.5], [-10.736, 3.643, 5.501], [-10.736, -3.789, 5.501], [-3.531, 1.896, 7.521], [-11.15, 1.896, 7.521], [-4.948, 3.947, 8.006], [-4.948, -3.485, 8.006], [-12.684, -0.242, 8.013], [-5.064, -0.242, 8.013], [-1.636, 0.184, 7.977], [-9.256, 0.184, 7.977], [-9.154, -3.916, 8.002], [-9.154, 3.516, 8.002], [-9.336, -1.934, 9.701], [-9.336, 5.498, 9.701], [-7.039, 3.962, 9.605], [-7.039, -3.47, 9.605], [-7.199, -0.379, 9.626], [-14.818, -0.379, 9.626], [-5.478, 1.789, 9.605], [-13.097, 1.789, 9.605], [-9.236, -0.148, 9.821], [-1.616, -0.148, 9.821], [-5.035, 3.512, 9.832], [-5.035, -3.921, 9.832], [-13.09, -0.205, 9.907], [-5.47, -0.205, 9.907], [-8.735, -3.848, 9.886], [-8.735, 3.585, 9.886], [-12.616, -1.916, 10.19], [-4.997, -1.916, 10.19], [-10.899, -4.053, 10.058], [-10.899, 3.38, 10.058], [-10.971, 0.192, 10.033], [-3.351, 0.192, 10.033], [-8.686, -5.637, 10.076], [-8.686, 1.796, 10.076], [-8.792, -0.272, 11.707], [-1.172, -0.272, 11.707], [-8.776, -3.454, 11.703], [-8.776, 3.978, 11.703], [-5.533, 3.433, 11.713], [-5.533, -3.999, 11.713], [-5.512, 0.277, 11.705], [-13.131, 0.277, 11.705], [-12.62, -1.792, 13.18], [-5.001, -1.792, 13.18], [-3.254, 0.377, 13.228], [-10.873, 0.377, 13.228], [-10.969, -3.924, 13.229], [-10.969, 3.508, 13.229], [-8.666, -5.502, 13.272], [-8.666, 1.931, 13.272], [-5.446, 3.93, 13.497], [-5.446, -3.503, 13.497], [-1.131, 0.16, 13.502], [-8.751, 0.16, 13.502], [-9.283, -3.557, 13.569], [-9.283, 3.876, 13.569], [-4.968, 0.214, 13.574], [-12.588, 0.214, 13.574], [-9.363, -1.78, 13.781], [-9.363, 5.652, 13.783], [-14.676, -0.203, 13.835], [-7.058, -0.203, 13.835], [-7.165, 4.09, 13.835], [-7.165, -3.342, 13.833], [-5.412, 1.93, 13.874], [-13.031, 1.93, 13.875], [-4.895, 4.005, 15.381], [-4.897, -3.428, 15.381], [-12.484, -0.26, 15.38], [-4.87, -0.259, 15.381], [-1.645, 0.27, 15.384], [-9.265, 0.27, 15.385], [-9.254, -3.957, 15.392], [-9.258, 3.467, 15.39], [-9.285, -1.873, 17.06], [-9.289, 5.556, 17.05], [-7.064, 3.939, 17.035], [-7.063, -3.5, 17.047], [-7.123, -0.261, 17.016], [-14.74, -0.26, 17.021], [-5.366, 1.845, 16.928], [-12.985, 1.846, 16.93], [-9.266, -0.038, 17.205], [-1.651, -0.04, 17.206], [-4.938, 3.619, 17.187], [-4.937, -3.812, 17.188], [-12.984, -0.104, 17.212], [-5.369, -0.103, 17.216], [-8.808, -3.776, 17.234], [-8.807, 3.657, 17.225], [-12.589, -1.876, 17.504], [-4.97, -1.876, 17.504], [-10.836, -3.997, 17.528], [-10.835, 3.434, 17.525], [-10.973, 0.248, 17.54], [-3.358, 0.245, 17.543], [-8.731, -5.602, 17.414], [-8.723, 1.83, 17.416], [-8.802, -0.172, 19.124], [-1.178, -0.178, 19.11], [-8.731, -3.514, 19.152], [-8.734, 3.919, 19.146], [-5.438, 3.465, 19.092], [-5.424, -3.964, 19.101], [-5.518, 0.281, 19.114], [-13.118, 0.282, 19.11], [-6.845, 5.617, 19.678], [-6.845, -1.817, 19.642], [-14.823, -0.123, 21.686], [-7.238, -0.182, 21.701], [-6.945, 3.898, 21.698], [-6.903, -3.526, 21.696], [-7.357, -5.529, 19.958], [-7.355, 1.898, 19.992], [-7.038, 3.795, 19.947], [-7.026, -3.631, 19.95], [-14.783, 0.058, 19.941], [-7.177, 0.049, 19.963], [-9.928, 5.043, 23.561], [-5.619, -0.216, 23.492], [-5.086, -3.009, 23.51], [-9.437, 2.176, 23.561], [-9.032, -0.662, 23.503], [-8.499, -3.46, 23.491], [-7.723, -6.211, 23.556], [-12.292, 1.588, 23.564], [-11.808, -1.277, 23.547], [-11.228, -4.146, 23.542], [-2.891, 0.476, 23.546], [-14.67, -1.833, 23.565], [-6.391, 2.531, 23.547], [-1.162, -0.689, 25.509], [-4.718, 1.58, 25.535], [-4.106, -1.271, 25.534], [-8.188, 3.846, 25.484], [-7.639, 0.951, 25.461], [-7.058, -1.836, 25.4], [-6.475, -4.623, 25.462], [-11.143, 3.309, 25.544], [-10.586, 0.45, 25.542], [-10.009, -2.399, 25.529], [-9.398, -5.249, 25.537], [-13.539, -0.086, 25.486], [-12.949, -2.981, 25.506], [-9.987, 5.024, 27.493], [-5.884, -0.121, 27.493], [-5.298, -2.98, 27.493], [-9.401, 2.166, 27.493], [-8.815, -0.693, 27.493], [-8.229, -3.551, 27.493], [-7.643, -6.41, 27.493], [-12.332, 1.594, 27.493], [-11.746, -1.264, 27.493], [-11.159, -4.123, 27.493], [-2.954, 0.451, 27.493], [-14.676, -1.836, 27.493], [-6.471, 2.738, 27.493], [-1.196, -0.693, 29.543], [-4.712, 1.594, 29.543], [-4.126, -1.264, 29.543], [-8.229, 3.881, 29.543], [-7.643, 1.022, 29.543], [-7.057, -1.836, 29.543], [-6.47, -4.695, 29.543], [-11.159, 3.309, 29.543], [-10.573, 0.451, 29.543], [-9.987, -2.408, 29.543], [-9.401, -5.266, 29.543], [-13.504, -0.121, 29.543], [-12.918, -2.98, 29.543]]}, "run_times": ["search of a film's placings with PET-MAD (180 atoms): 164 s on 16 vCPUs (Intel Xeon).", "r²SCAN+rVV10 relaxation of a slab, 5 runs (52 to 180 atoms): 89 to 1,186 s each on 16 vCPUs (AMD EPYC).", "r²SCAN+rVV10 levels of a slab (180 atoms): 231 s on 16 vCPUs (AMD EPYC)."]}